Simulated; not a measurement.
{"material": "amorphous Si₇₀B₂₅Zr₅ oxynitride with 55% N", "family": "silicate glasses and oxynitrides", "design": {"base": "Si", "second": "Zr", "second_percent": 5, "third": "B", "third_percent": 25, "fourth": null, "fourth_percent": 0, "nitrogen": 55}, "nominal_atomic_percent": {"B": 10.12, "N": 32.74, "O": 26.79, "Si": 28.33, "Zr": 2.02}, "method": "One cell of this glass, which learned potentials quenched from the melt and DFT then relaxed. One cell's values scatter about the glass's. Springs kept the hot anions from pairing. So fast a quench leaves more disorder than a real glass has, and the composition may really crystallise or unmix. VASP then calculated the cells in r²SCAN+rVV10 at one k-point, without spin. A cell counts as relaxed if no force is over 0.15 eV/Å. A learned potential proposes how the ions follow a strain or a field, and directions in which it slides are pinned. That can leave one cell's modulus a fifth too high. The moduli are Voigt's averages, an upper bound. Neighbours are counted within 1.32 times the cation's usual distance to its three nearest anions, and their means are over the cations. The mean bond length averages each kind of bond's median. The formation energy is from the elements' crystals and molecules, whose runs had their own cutoff and k-meshes, with no correction. The electrons' responses are plain r²SCAN's. The spectrum is of independent electrons on a finer mesh, with the empty bands raised by HSE06's shift. Tauc's line is fitted where α is 30,000 to 200,000 per cm, and no gap is given where it ends well below the cells' lowest transitions. The index is at 633 nm, from ε∞ in a finite field, with that spectrum's dispersion.", "check_against_measurements": {"summary": "Against measurements on dense films and bulk glasses of oxides and oxynitrides, this method's mean error, and its root-mean-square error in a change, were: density 1% low and 5% (45 cases); Young's modulus 18% low and 21% (29 cases); index 1% high and 3% (34 cases); dielectric constant κ 3% low and 37% (76 cases); Tauc gap 13% low and 23% (31 cases, and 1 with no value). Over amorphous materials of all sorts, they were 1% high and 2% for 50 bond lengths, and 1% high and 13% for 53 coordination numbers. No formation energy or thermal conductivity was compared.", "properties": {"density": {"bar": "met", "least_change_taken_as_resolved": "12%"}, "Young's modulus": {"bar": "missed, with an error in a change of 21% (23% among films), against a bar of 11% and 64% for predicting no change", "least_change_taken_as_resolved": "26%"}, "refractive index": {"bar": "missed, with an error in a change of 4.1% among films, against a bar of 3.5% and 19% for predicting no change", "least_change_taken_as_resolved": "7%"}, "dielectric constant κ": {"bar": "missed, with an error in a change of 37% (45% among films), against a bar of 15% and 90% for predicting no change", "least_change_taken_as_resolved": "57%"}, "Tauc gap": {"bar": "missed, with an error in a change of 23%, against a bar of 9% and 39% for predicting no change", "least_change_taken_as_resolved": "26%"}, "mean bond length": {"bar": "missed, with an error in a change of 2.7% among films, against a bar of 2% and 22% for predicting no change", "least_change_taken_as_resolved": "4%"}, "mean coordination number": {"bar": "missed, with an error in a change of 13% (15% among films), against a bar of 10% and 69% for predicting no change", "least_change_taken_as_resolved": "17%"}}}, "caution": "Some of these results are doubtful; see the notes after them.", "atoms_in_the_cell": {"B": 11, "N": 33, "O": 27, "Si": 28, "Zr": 2}, "density_g_per_cm3": 2.819, "youngs_modulus_gpa": 166.689, "mean_coordination": 3.829, "mean_bond_length_angstrom": 1.672, "formation_energy_ev_per_atom": -1.809, "bulk_modulus_gpa": 118.881, "shear_modulus_gpa": 65.817, "failures": [], "structure_from_the_learned_potential": {"cubic_cell_side_angstrom": 10.524, "positions_angstrom": {"B": [[4.189, 2.566, 3.643], [3.622, 9.723, 1.042], [5.705, 6.845, 8.767], [4.939, 8.849, 9.577], [5.026, 10.491, 2.864], [10.129, 6.211, 1.423], [9.988, 4.874, 8.558], [3.45, 6.334, 7.679], [5.103, 4.672, 7.604], [5.372, 2.023, 10.399], [10.296, 8.221, 4.65]], "N": [[3.713, 1.03, 7.029], [3.827, 9.459, 8.788], [8.027, 9.894, 7.058], [2.528, 7.309, 7.096], [1.612, 2.739, 8.119], [2.571, 5.368, 8.411], [9.806, 1.083, 7.031], [4.136, 3.79, 6.917], [1.522, 7.828, 9.495], [9.253, 8.468, 3.573], [1.966, 5.255, 3.261], [3.612, 1.819, 4.72], [0.819, 1.613, 0.143], [6.611, 7.199, 2.017], [8.882, 0.554, 9.69], [3.774, 0.074, 2.129], [6.0, 8.261, 8.703], [4.82, 8.988, 0.473], [10.204, 4.799, 1.671], [0.874, 7.239, 4.846], [8.851, 6.858, 1.315], [3.131, 9.362, 5.171], [6.293, 4.146, 8.239], [7.725, 3.832, 5.66], [1.098, 10.464, 8.611], [7.613, 4.618, 0.52], [4.878, 6.1, 7.769], [2.223, 3.857, 0.657], [3.776, 6.997, 4.588], [5.353, 9.11, 3.305], [5.138, 3.433, 0.198], [6.125, 6.18, 9.963], [2.253, 9.596, 0.539]], "O": [[5.979, 0.156, 8.095], [0.737, 7.02, 1.432], [8.154, 3.785, 3.152], [4.372, 1.442, 9.677], [0.046, 4.188, 9.59], [10.458, 6.095, 8.108], [10.325, 9.376, 0.336], [1.701, 4.664, 5.95], [3.694, 7.38, 2.019], [3.626, 2.596, 2.373], [10.096, 4.834, 4.61], [10.33, 9.219, 5.594], [7.656, 2.14, 7.979], [8.716, 0.466, 4.447], [5.918, 0.938, 3.142], [8.887, 4.449, 7.955], [6.511, 1.343, 0.221], [5.716, 8.775, 5.982], [5.264, 3.367, 3.911], [8.784, 2.331, 1.202], [8.012, 6.233, 4.076], [1.419, 0.864, 5.91], [6.029, 1.836, 5.97], [0.971, 2.736, 2.835], [8.276, 10.47, 1.837], [4.309, 5.074, 2.165], [0.327, 0.038, 2.821]], "Si": [[8.5, 4.75, 4.51], [7.317, 6.323, 0.706], [4.497, 2.291, 6.172], [0.031, 0.241, 9.984], [6.44, 9.282, 7.363], [8.058, 1.015, 0.598], [9.246, 10.391, 5.945], [8.169, 7.321, 2.853], [4.431, 0.45, 8.389], [1.227, 4.154, 2.116], [0.945, 1.23, 7.43], [1.244, 3.088, 9.868], [1.035, 8.322, 0.529], [1.028, 5.482, 4.703], [2.442, 4.062, 7.301], [6.282, 4.454, 9.936], [3.859, 3.819, 1.247], [9.31, 10.15, 3.071], [1.431, 6.66, 8.306], [7.649, 3.62, 7.34], [2.946, 0.473, 5.592], [2.239, 9.37, 9.269], [8.461, 0.776, 8.058], [8.724, 3.887, 1.563], [4.65, 8.557, 4.746], [5.184, 8.097, 1.916], [3.436, 6.15, 3.072], [2.43, 7.785, 5.46]], "Zr": [[6.909, 2.291, 4.28], [1.801, 1.111, 1.967]]}}, "structure_relaxed_by_dft": {"cubic_cell_side_angstrom": 10.529, "positions_angstrom": {"B": [[4.198, 2.569, 3.63], [3.623, 9.728, 1.042], [5.714, 6.85, 8.779], [4.952, 8.862, 9.594], [5.032, 10.501, 2.861], [10.135, 6.212, 1.418], [9.984, 4.87, 8.571], [3.446, 6.351, 7.686], [5.098, 4.682, 7.611], [5.378, 2.027, 10.406], [10.302, 8.22, 4.649]], "N": [[3.721, 1.036, 7.028], [3.834, 9.463, 8.798], [8.024, 9.9, 7.056], [2.514, 7.317, 7.101], [1.609, 2.744, 8.12], [2.561, 5.375, 8.412], [9.807, 1.082, 7.036], [4.135, 3.802, 6.915], [1.511, 7.837, 9.494], [9.26, 8.473, 3.568], [1.965, 5.253, 3.267], [3.632, 1.819, 4.712], [0.84, 1.612, 0.139], [6.607, 7.203, 2.025], [8.889, 0.56, 9.698], [3.778, 0.073, 2.124], [6.005, 8.265, 8.706], [4.829, 8.992, 0.479], [10.215, 4.799, 1.668], [0.874, 7.241, 4.844], [8.852, 6.851, 1.319], [3.135, 9.376, 5.171], [6.294, 4.154, 8.235], [7.721, 3.84, 5.66], [1.102, 10.476, 8.606], [7.627, 4.611, 0.523], [4.865, 6.107, 7.801], [2.229, 3.877, 0.649], [3.771, 7.011, 4.586], [5.349, 9.119, 3.306], [5.142, 3.438, 0.188], [6.142, 6.19, 9.974], [2.257, 9.587, 0.541]], "O": [[5.979, 0.157, 8.101], [0.738, 7.031, 1.44], [8.165, 3.796, 3.157], [4.376, 1.434, 9.69], [0.05, 4.187, 9.602], [10.444, 6.104, 8.135], [10.333, 9.386, 0.335], [1.697, 4.666, 5.955], [3.69, 7.374, 2.016], [3.639, 2.592, 2.356], [10.1, 4.826, 4.608], [10.333, 9.218, 5.6], [7.656, 2.142, 7.996], [8.729, 0.464, 4.451], [5.929, 0.942, 3.135], [8.891, 4.431, 7.964], [6.514, 1.348, 0.24], [5.707, 8.776, 5.989], [5.28, 3.365, 3.911], [8.808, 2.321, 1.214], [8.018, 6.247, 4.089], [1.421, 0.873, 5.908], [6.044, 1.85, 5.972], [0.985, 2.73, 2.832], [8.277, 10.473, 1.843], [4.309, 5.069, 2.174], [0.327, 0.033, 2.819]], "Si": [[8.501, 4.76, 4.516], [7.318, 6.315, 0.722], [4.507, 2.3, 6.173], [0.036, 0.247, 9.983], [6.441, 9.287, 7.364], [8.063, 1.015, 0.602], [9.256, 10.394, 5.952], [8.166, 7.329, 2.854], [4.427, 0.45, 8.394], [1.232, 4.153, 2.117], [0.941, 1.237, 7.427], [1.253, 3.088, 9.873], [1.036, 8.328, 0.526], [1.025, 5.479, 4.705], [2.439, 4.071, 7.308], [6.3, 4.459, 9.938], [3.864, 3.826, 1.237], [9.314, 10.151, 3.074], [1.418, 6.663, 8.311], [7.648, 3.618, 7.341], [2.951, 0.487, 5.59], [2.242, 9.377, 9.265], [8.457, 0.776, 8.065], [8.74, 3.88, 1.569], [4.652, 8.564, 4.744], [5.179, 8.096, 1.921], [3.434, 6.148, 3.079], [2.425, 7.801, 5.467]], "Zr": [[6.92, 2.285, 4.274], [1.812, 1.104, 1.974]]}}, "notes_on_the_results": {"known_limit": "Over the 6 cells of amorphous Si₇₀B₂₅Zr₅ oxynitride with 55% N, 5 of the 61 B atoms have only two neighbours. The learned potential's fast quench often leaves such atoms, so boron's coordination here, and the properties that depend on it, needn't be a real glass's."}, "run_times": ["melt and quench on the learned potential PET-MAD-S 1.6 (with VASP's single points, to correct its pressure), 6 runs (96 to 104 atoms): 6,029 to 6,656 s each on 4 vCPUs (AMD EPYC).", "r²SCAN+rVV10 relaxation in VASP, 6 runs (96 to 104 atoms): 163 to 772 s each on 16 vCPUs (AMD EPYC).", "r²SCAN response to a field in VASP, 4 runs (96 to 104 atoms): 722 to 1,218 s each on 16 vCPUs (AMD EPYC, Intel Xeon).", "r²SCAN+rVV10 force constants in VASP, 4 runs (96 to 104 atoms): 462 to 734 s each on 16 vCPUs (AMD EPYC).", "r²SCAN+rVV10 elastic constants in VASP, 6 runs (96 to 104 atoms): 594 to 1,193 s each on 16 vCPUs (AMD EPYC, Intel Xeon).", "HSE06 levels in VASP, 4 runs (96 to 104 atoms): 104 to 141 s each on 16 vCPUs (AMD EPYC, Intel Xeon).", "r²SCAN optical spectrum in VASP, 4 runs (96 to 104 atoms): 407 to 693 s each on 16 vCPUs (AMD EPYC, Intel Xeon)."]}